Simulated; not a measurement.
{"formula": "YOF", "space_group": "R-3m", "property": "point defect", "of": {"defect": "F vacancy"}, "method": {"name": "HSE06 supercell at one k-point, with the atoms relaxed from where r²SCAN left them after a search in PBEsol, and corrected for its size, with r²SCAN's changes of energy in a larger supercell of 132 atoms", "program": "VASP 6.6.1, with our DFT code for the band gap and the permittivities, and pydefect 0.10.1 for the correction", "known_error": "Seven anion vacancies' levels were 0.5 eV from measured ones on average; those tests had no larger supercell and no relaxation in the hybrid."}, "notes": ["Charges from +1 to −3 were calculated, in a supercell of 66 atoms whose images lie 10.0 Å apart. There, at one mean-value k-point, away from Γ, VASP relaxed ten defect structures with PBEsol, and then, with r²SCAN, the best at each charge that the defect held. A relaxation stops, often at its first step in the second functional, once it is predicted to gain under 4 meV more in the first or 8 meV in the second, and that gain is counted. One that runs out of steps may have up to 50 meV left. The size correction (after Kumagai and Oba) uses a static permittivity of 11.7 to 12.5 by axis.", "The remaining notes are on the crystal's structure and ground state.", "The gap in r²SCAN is typically 20 to 30% too narrow, by our tests."], "caution": "Some of these results are doubtful; see the notes after them.", "values": {"host_band_gap_eV": 6.64, "stable_charges": [1, 0, -1], "further_charges_may_be_stable": true, "transition_levels": [{"charges": "+1/0", "above_valence_band_eV": 5.28, "below_conduction_band_eV": 1.37}, {"charges": "0/-1", "above_valence_band_eV": 5.68, "below_conduction_band_eV": 0.97}], "capture_of_a_carrier": {"charge_before": 0, "captures": "hole", "zero_phonon_line_eV": 5.28, "relaxation_energy_eV": 1.59, "mean_phonon_energy_meV": 43, "huang_rhys_factor": 36.7, "classical_barrier_to_nonradiative_capture_eV": 2.13, "emission_peak_if_radiative_eV": 3.69, "emission_width_at_300_K_eV": 0.75}}, "structure": {"cell": {"a": 3.797, "c": 18.905}, "sites": [["Y", "6c", 0, 0, 0.2415], ["O", "6c", 0, 0, 0.1213], ["F", "6c", 0, 0, 0.3696]], "relaxed_in": "r²SCAN", "starting_structure": "a measured one from the Crystallography Open Database"}, "ground_state": {"method": "r²SCAN", "program": "our DFT code", "energy_above_hull_meV_per_atom": 0, "magnetic_order": "none"}, "notes_on_the_results": {"notes": ["VASP then relaxed the perfect cell and five of the defect's structures in HSE06, on the same lattice. The perfect cell's atoms moved by up to 0.01 Å, which gained 0.02 eV, and the defect's structures were given the same moves beforehand. The valence-band top is the perfect cell's highest level, moved by r²SCAN's step from its k-point to the true top, and the gap of 6.6 eV is HSE06's by our DFT code.", "The study in r²SCAN has these doubts. A charge more negative than −1 would be unusual for this defect, and isn't counted. Its last electrons may be trapped on the host's atoms beside it. With the Fermi level at the valence-band top, O on F's site and a distant vacancy of O together cost 1.9 eV less, so there this vacancy may turn into such a pair. Whether a charge more negative than −1 is stable isn't known, since that turns on an energy that this method can't give. The hybrid started only from its structures, so a level beside a charge of −2 isn't settled here either.", "With r²SCAN, VASP also relaxed the states that are stable or nearly so in a larger supercell, of 132 atoms whose images lie 12.8 Å apart, and corrected them likewise. That changed their energies by −0.03 eV at +1, +0.01 eV at 0, +0.01 eV at −1, +0.05 eV at −2 and +0.16 eV at −3. HSE06 wasn't run in that cell, and its energies at those charges are given the same changes. A still larger cell might move a level by up to as much again, either way.", "As the Fermi level rises through the gap, the defect's charge seems to go from +1 to 0, then −1, then −2, then −3. (+1/0) lies 5.28 eV above the valence-band top and 1.37 eV below the conduction-band bottom. (0/−1) lies 5.68 eV above the valence-band top and 0.97 eV below the conduction-band bottom. (−1/−2) isn't settled, and came out 6.38 eV above the valence-band top and 0.26 eV below the conduction-band bottom. (−2/−3) isn't settled, and came out 6.60 eV above the valence-band top and 0.04 eV below the conduction-band bottom.", "Counting from the valence-band top, the study from r²SCAN's energies, in the same gap, has (+1/0) at 5.16 eV; (0/−1) at 5.67 eV; (−1/−2) at 6.32 eV; (−2/−3) at 6.57 eV. Not all of that study's levels are settled.", "At a charge of +1, its 4 nearest Y (at first 2.43 Å away) move about 0.1 Å outwards, its 3 nearest F (at first 2.59 Å away) move about 0.35 Å inwards, and its 3 nearest O (at first 2.72 Å away) move about 0.1 Å inwards. At a charge of 0, with one unpaired electron and 74% of the atoms' spin on four Y, its 4 nearest Y (at first 2.43 Å away) move by under 0.05 Å on average, its 3 nearest F (at first 2.59 Å away) move about 0.05 Å inwards, and its 3 nearest O (at first 2.72 Å away) move by under 0.05 Å on average. At a charge of −1, its 4 nearest Y (at first 2.43 Å away) move about 0.1 Å inwards, its 3 nearest F (at first 2.59 Å away) move about 0.05 Å outwards, and its 3 nearest O (at first 2.72 Å away) move about 0.05 Å outwards. At a charge of −2, with one unpaired electron and 69% of the atoms' spin on six Y, its 4 nearest Y (at first 2.43 Å away) move about 0.15 Å inwards, its 3 nearest F (at first 2.59 Å away) move about 0.05 Å outwards, and its 3 nearest O (at first 2.72 Å away) move about 0.1 Å outwards. At a charge of −3, its 4 nearest Y (at first 2.43 Å away) move about 0.15 Å inwards, its 3 nearest F (at first 2.59 Å away) move about 0.05 Å outwards, and its 3 nearest O (at first 2.72 Å away) move about 0.1 Å outwards.", "The defect's own relaxation in HSE06 gained 0.00 eV at +1, 0.00 eV at 0, 0.01 eV at −1, 0.00 eV at −2 and 0.01 eV at −3.", "At a charge of 0 the defect can capture a hole from the valence-band top, which frees 5.28 eV. The atoms then move, by 3.5 amu^½ Å in mass-weighted distance, and give 1.59 eV to phonons, so the emission peaks at 3.69 eV. Of that relaxation, 0.50 eV is the correction for the cell's size, mostly for the ions' polarisation beyond it. The motion and its forces are only those within the cell. By the forces that set off that motion, the phonons' mean energy is 43 meV, and so the Huang–Rhys factor is 37. That makes the band 0.62 eV wide at half its height in the cold, and 0.75 eV at 300 K. The two states' parabolas cross 2.1 eV up, which is the classical barrier to capture without light. Any error in HSE06's gap passes into these energies. Stiff modes rule the phonons' mean energy, so the Huang–Rhys factor is a lower bound. In our one test, HSE06 put the emission of C in GaN 0.6 eV too low.", "That near the conduction-band bottom, and at so high a charge, (−1/−2) and (−2/−3) may not lie in the gap at all, given the error of the correction for the cell's size.", "HSE06 often makes so wide a gap too narrow, by a few tenths of an eV or, in the widest, by over 2 eV, so levels may lie further from one edge or both than is given, and one just inside the true gap may be missed."]}, "run_times": {"this_property": ["Our DFT code, r²SCAN single point (6 atoms, 108 k-points): 3 s on 4 vCPUs (AMD EPYC).", "Our DFT code, HSE06 single point with band energies (6 atoms, 64 k-points, bands at 4 k-points): 24 s on 16 vCPUs (Intel Xeon).", "Our DFT code, r²SCAN single point with band energies (6 atoms, 256 k-points, bands at 4 k-points): 3 s on 4 vCPUs (AMD EPYC).", "Our DFT code, r²SCAN DFPT Γ-point phonons, permittivity and Born charges with their ground state (6 atoms, 108 k-points, 108-point k-mesh for the density and further k-points of its own for the field's response): 9 s on 4 vCPUs (AMD EPYC).", "pydefect, finite-size charge corrections, 21 runs: 2 to 3 s each on 4 vCPUs, summing to 51 s.", "Its runs, timed or not, include those on the perfect crystal, and the semilocal search for the defect's structures."]}}